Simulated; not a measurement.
{"formula": "YbCuPb", "space_group": "P6_3/mmc", "property": "relaxed structure and formation energy", "method": {"name": "r²SCAN", "program": "our DFT code", "known_error": "On alloys and other crystals with few anions or none in our tests, it missed measured formation enthalpies by 0.05 eV per atom and volumes by 1.5% on average."}, "notes": ["The values with spin–orbit coupling rest on a further run, with no atom moved. All the others leave it out. In our tests on six compounds, our DFT code and VASP differed by 0.01 eV per atom on average in the coupling's effect on the formation energy.", "The hull is built from a list of measured and predicted phases of these elements, in the same method. Most of those were relaxed by a learned potential and then loosely by DFT, which in a few left the potential's cell as it was.", "In our tests the cohesive energies of 22 transition metals missed by 0.4 eV per atom on average, and a compound carries its elements' errors in proportion.", "Without spin–orbit coupling, which lowers free atoms of Tl, Pb, Bi and Po, the cohesive energy is too high.", "The states at the Fermi level are averaged over about 0.1 eV.", "The formation energy is relative to fcc Yb, fcc Cu and fcc Pb.", "A real form can lie above another if it is made at high pressure or temperature. DFT can also misrank two forms, as r²SCAN puts rutile above anatase, and hcp Co above bcc.", "r²SCAN binds trivalent Yb too weakly, by about 0.6 eV for each Yb atom beyond its usual error, and divalent YbCl₂ by 0.4, in our tests against measurement. It also puts Yb's filled 4f levels too high, which narrows the gap of a compound of divalent Yb or closes it."], "values": {"formation_energy_eV_per_atom": -0.377, "energy_above_hull_meV_per_atom": 51, "cohesive_energy_eV_per_atom": 3.29, "band_gap_eV": 0.0, "states_at_fermi_level_per_eV_per_atom": 0.8, "unenhanced_sommerfeld_coefficient_mJ_per_K2_per_mol_of_atoms": 1.89, "density_g_per_cm3": 10.91, "volume_Å3_per_atom": 22.52, "magnetic_order": "none", "formation_energy_with_spin_orbit_eV_per_atom": -0.401, "band_gap_with_spin_orbit_eV": 0.0, "states_at_fermi_level_with_spin_orbit_per_eV_per_atom": null, "dimensions_of_bonding": 3, "is_polar": false, "nearest_neighbours_Å": {"Cu–Pb": 2.67, "Yb–Cu": 3.23}, "neighbours": {"Yb": "6 Cu at 3.23 Å, 6 Pb at 3.23 Å and 2 Yb at 3.65 Å", "Cu": "3 Pb at 2.67 Å and 6 Yb at 3.23 Å", "Pb": "3 Cu at 2.67 Å and 6 Yb at 3.23 Å"}, "lowest_mixture_of_other_formulas": [{"formula": "YbPb", "space_group": "P4/mmm", "share_of_atoms": 0.667, "formation_energy_eV_per_atom": -0.641, "structure_is_from": "the Materials Project"}, {"formula": "Cu", "share_of_atoms": 0.333}], "energy_above_that_mixture_meV_per_atom": 51}, "structure": {"cell": {"a": 4.621, "c": 7.306}, "sites": [["Yb", "2a", 0, 0, 0], ["Cu", "2c", "1/3", "2/3", 0.25], ["Pb", "2d", "1/3", "2/3", 0.75]], "relaxed_in": "r²SCAN", "before_relaxation": {"source": "a calculated one from the Materials Project", "space_group": "P6_3/mmc", "cell": {"a": 4.716, "c": 7.178}, "sites": [["Yb", "2a", 0, 0, 0], ["Cu", "2c", "1/3", "2/3", 0.25], ["Pb", "2d", "1/3", "2/3", 0.75]]}}, "notes_on_the_results": {"notes": ["DFT reaches this structure both by itself and after a learned potential has taken the relaxation's first steps. No distortion of lower symmetry was looked for, except any that an order of spins or orbitals brings, so the crystal may be unstable against one.", "Another structure of this formula, one built by analogy with a form of LuCuPb, in space group P6_3mc, lies 10 meV per atom below the crystal. That structure has a formation energy of −0.387 eV per atom and 22.5 Å³ per atom, and is listed with 6 atoms in its primitive cell. On its own mesh of k-points, that structure's gap is zero in r²SCAN.", "The relaxed crystal is itself among the listed phases, one from the Materials Project, and the Materials Project or the COD lists a sample in its space group.", "No lower state came from starting with parallel or opposed spins."]}, "run_times": {"relaxation_and_ground_state": ["Our DFT code, r²SCAN single point, 11 runs: from 15 s (6 atoms, 320 k-points, light settings) to 2.7 min (12 atoms, 192 k-points, spin-polarised, light settings) on 4 vCPUs (AMD EPYC), summing to 8.7 min.", "Our DFT code, r²SCAN single point, 3 runs (12 atoms, spin-polarised, light settings): from 36 s (160 k-points) to 70 s (256 k-points) on 16 vCPUs (AMD EPYC), summing to 2.4 min.", "Our DFT code, r²SCAN relaxation, 3 runs (6 atoms): from 21 s (847 k-points, 4 steps) to 84 s (320 k-points, spin-polarised, 7 steps) on 16 vCPUs (AMD EPYC), summing to 2.9 min.", "Our DFT code, r²SCAN relaxation, 2 runs (6 atoms): 18 s (144 k-points, 4 steps) and 20 s (320 k-points, 2 steps) on 4 vCPUs (AMD EPYC).", "Our DFT code, r²SCAN single point with band energies (6 atoms, 486 k-points, bands at 138 k-points): 25 s on 4 vCPUs (AMD EPYC).", "Our DFT code, r²SCAN single point with density of states (6 atoms, 196 k-points, 1,568-point k-mesh for the density of states): 18 s on 4 vCPUs (AMD EPYC).", "Our DFT code, r²SCAN+SOC single point with density of states (6 atoms, 196 k-points, 1,568-point k-mesh for the density of states): 47 s on 16 vCPUs (AMD EPYC).", "Together these used 2.3 vCPU-hours."]}}